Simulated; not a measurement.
{"fragment": "Mo(N(CH3)2)4", "formula": "MoC8H24N4", "covered_by": "Si*, 9 in the cell, or 5.4 a nm²", "face": "Mo(321)", "about": "Part of a network of reactions for the thermal atomic layer deposition of Mo on itself. The slab was cut from the crystal at rev-vdW-DF2's lattice (a = 3.149 Å), and is 8.2 Å thick, with its lowest 45% of atoms held. It has narrow (110) terraces, between close-packed steps. In rev-vdW-DF2's tests of this slab with Cl, CO and an adatom, a finer k-mesh than the energies' moved an energy of adsorption by up to 0.02 eV (0.9%), a wider cell (where the site was the same) by 0.010 eV (0.5%), and more held layers by 0.007 eV (0.4%), where the percentages are of those energies' mean size.", "method": "Plane-wave PAW DFT in our DFT code. rev-vdW-DF2 made the structures and vibrations, from starts that learned potentials proposed, and r²SCAN+rVV10, optB88-vdW and RPBE are single points on those structures. optB88-vdW is close kin to rev-vdW-DF2, so their agreement shows little. RPBE has no dispersion, so it binds large fragments too weakly, to the slab and to each other. A star marks what is adsorbed. Energies are electronic, with no zero-point energy unless they say so. PET-MAD ran with D3 dispersion. The slab is Mo99, with its lowest 45 atoms held, in a cell of 1.67 nm² by 30 Å, with a dipole correction. Its k-mesh is 2×2 shifted for structures and 2×2 shifted for energies, which are extrapolated from a Gaussian smearing of 0.2 eV. Each energy had a search for lower electronic states. rev-vdW-DF2's also tested for a magnet, and the other methods have spin only where it found one. In a bond or a structure the slab's atoms are marked (s) and the layer's (l), and z is from the slab's highest atom under the layer alone. Atoms count as bonded within 1.22 times the sum of their covalent radii plus 0.1 Å, and hollows of different stacking aren't told apart. Wavenumbers are with the slab held still, so by the reduced mass the stretch of a bond to one of its atoms is too low, by up to about half where that atom is much the lighter. The layer is held still too, so the stretch of a heavy atom's bond to one of its light atoms can be several times too low. The layer serves as the surface. Its atoms stay near their places in the lowest arrangement found in which all touch the slab, and none of the slab's moves by over about 1.8 Å. Each energy is taken against that layer alone. Whatever the equation names is added to the whole layer. Whether such a layer would form, or last at a process's temperature, isn't tested here.", "the_layer_alone_in_rev-vdW-DF2": {"copies_by_their_bonds": {"Si to 6 Mo": 9}, "contacts_of_bonding_length_between_copies": {"Si–Si": 9}}, "known_errors": ["Against 9 binding energies of H, O and small molecules on Ru, Rh and Ir, derived from measurements, the mean absolute error was 0.33 eV (29% of the mean size) in rev-vdW-DF2, 0.49 (43%) in r²SCAN+rVV10, 0.33 (29%) in optB88-vdW and 0.29 (25%) in RPBE. In rev-vdW-DF2, all of them were too strong. RPBE's error is mostly that of NH₃ and two alkanes, which it binds too weakly or not at all. In rev-vdW-DF2, 7 differences between them of over 0.2 eV (0.61 on average) were 25% off, and 100% had the right sign. So rev-vdW-DF2 missed our pass mark (0.2 eV and 25%, with differences under 50% off and 85% right in sign). Trends between faces are barely tested. No measured case had a halogen, a precursor or a large ligand, or was on Mo or a compound.", "In all 26 whole reactions that were checked against tabulated enthalpies (of metal halides, carbonyls and RuO₄), all four methods put the way from the gaseous precursor to the film too far uphill, by a mean 1.6 to 1.9 eV a molecule (47% to 57% of the mean size). Their spread doesn't show this error, and how it's shared among the steps is unknown.", "That check is of clean faces. Among spectators only two values were checked, water's binding among O on Ru and CO's barrier to burning among O on Rh (with 0.44 of a layer, against the measured 0.5), and the mean absolute error was 0.18 eV (20% of the mean size) in rev-vdW-DF2, 0.33 (37%) in r²SCAN+rVV10, 0.18 (21%) in optB88-vdW and 0.27 (30%) in RPBE. These are too few for a pass.", "A lower arrangement may exist. A fragment that is no step's reactant has seldom had such a start.", "Of 161 random states and tops on covered faces, a search twice as long from another seed found one lower by over 0.1 eV for 29 (18%), by 1.12 eV at most, and only a higher one for 25. It found one for 1 of the 2 that had none.", "In 14 random cases with no spin in the narrower cells, VASP's r²SCAN+rVV10 gave the saddles' heights over their two ends within 0.008 eV of this program's on average (1.0% of their mean size), and 0.04 eV at worst."], "search": "The learned potential PET-MAD relaxed 112 starts, and then 96 changes to the lowest. The starts brought the free molecule down onto the layer, so a lower form may lie behind a barrier. Another learned potential relaxed the lowest again, with more starts. DFT relaxed 4 of the proposed structures.", "reaction": "Mo(N(CH3)2)4(g) → Mo(N(CH3)2)4*", "its_energy_eV": {"covered": {"rev-vdW-DF2": -1.28, "r²SCAN+rVV10": -1.44, "optB88-vdW": -1.42, "RPBE": 0.28, "range": "1.72 eV, 156% of their mean size (0.16 eV without RPBE)", "signs": "differ, but only by RPBE's"}, "clean": {"rev-vdW-DF2": -4.31, "r²SCAN+rVV10": -4.8, "optB88-vdW": -4.26, "RPBE": -0.95}}, "rise_from_the_clean_face_eV": {"rev-vdW-DF2": 3.04, "r²SCAN+rVV10": 3.36, "optB88-vdW": 2.84, "RPBE": 1.23, "range": "2.13 eV, 81% of their mean size (0.52 eV without RPBE)", "signs": "agree"}, "in_rev-vdW-DF2": {"bonded": "no bond to the slab", "bonded_on_the_clean_face": "Mo to 4 Mo; N to 1 Mo (×3); C to 1 Mo (×2)", "bonds_to_the_slab_Å": "none, and the nearest contact is 2.22 Å", "own_bonds_Å": {"Mo1–N6": 1.95, "C2–N6": 1.46, "N6–C7": 1.44, "C7–H8": 1.14, "Mo1–N15": 1.92, "C11–N15": 1.46, "N15–C16": 1.46, "Mo1–N24": 1.95, "C20–N24": 1.46, "N24–C25": 1.46, "Mo1–N33": 1.94, "C29–N33": 1.46, "N33–C34": 1.46}, "bader_charge_e": 0.37, "bader_charges_e": {"Mo1": 1.91, "C2": 0.31, "N6": -1.07, "C7": 0.3, "C11": 0.32, "N15": -1.05, "C16": 0.32, "C20": 0.33, "N24": -1.06, "C25": 0.33, "C29": 0.3, "N33": -1.07, "C34": 0.31}, "work_function_eV": {"the_layer_alone": 4.75, "with_it": 3.22}, "moment_of_the_cell_μB": 0.51, "wavenumbers_cm-1": "29 35 41 49 61 63 78 88 90 104 106 112 118 152 161 168 185 188 202 211 213 217 221 238 246 265 271 282 300 310 330 341 346 364 378 544 558 560 575 912 922 924 938 1007 1015 1016 1025 1032 1045 1046 1058 1075 1092 1094 1107 1116 1126 1132 1142 1219 1225 1225 1228 1314 1368 1379 1382 1385 1392 1397 1401 1402 1405 1413 1418 1422 1427 1428 1431 1435 1436 1439 1440 1445 1447 1448 1455 2452 2790 2853 2873 2875 2877 2881 2884 2892 2898 2910 2916 2916 2926 2930 2931 2991 2997 3014 3015 3019 3020 3021 3028", "structure_Å": "Mo1 0.00 0.00 4.61; C2 -0.85 -2.79 4.15; H3 -1.57 -2.42 4.90; H4 -0.42 -3.74 4.52; H5 -1.41 -3.02 3.22; N6 0.20 -1.81 3.91; C7 1.19 -2.32 2.98; H8 0.68 -2.71 2.04; H9 1.93 -1.55 2.72; H10 1.71 -3.21 3.38; C11 1.74 2.44 4.53; H12 2.36 2.75 5.40; H13 2.21 2.83 3.61; H14 0.75 2.89 4.63; N15 1.65 0.98 4.46; C16 2.97 0.35 4.49; H17 3.56 0.72 5.35; H18 2.88 -0.74 4.57; H19 3.52 0.59 3.56; C20 -0.91 0.74 7.36; H21 -1.66 0.31 8.05; H22 -1.39 1.52 6.76; H23 -0.12 1.22 7.98; N24 -0.36 -0.30 6.50; C25 0.28 -1.36 7.27; H26 -0.44 -1.82 7.96; H27 0.68 -2.13 6.60; H28 1.12 -0.97 7.88; C29 -1.51 2.26 3.18; H30 -1.91 3.13 3.74; H31 -2.15 2.11 2.28; H32 -0.50 2.49 2.81; N33 -1.50 1.07 4.03; C34 -2.87 0.63 4.34; H35 -2.85 -0.23 5.02; H36 -3.40 0.35 3.41; H37 -3.43 1.45 4.83"}, "notes": ["Mo(N(CH3)2)4* is bound differently on the clean face (Mo to 4 Mo; N to 1 Mo (×3); C to 1 Mo (×2)), so the two faces' values are of unlike states."], "doubts": ["Some of these results are doubtful; see the notes after them."], "notes_on_the_results": {"doubts": ["In rev-vdW-DF2 1 of 4 starts of Mo(N(CH3)2)4* on the clean face didn't stay as they were. The lowest of those became Mo(N(CH3)2)2* + 2 N(CH3)2*, 1.67 eV below the given state, which may be short-lived."]}, "run_times": ["a search for a fragment's layers with the learned potential PET-MAD (139 atoms): 3,934 s on 16 vCPUs (Intel Xeon).", "anneals by molecular dynamics, and relaxations with a learned potential, and not DFT (108 atoms): 83 s on one shared H100.", "relaxations with a learned potential, and not DFT, 2 runs (108 to 145 atoms): 2 to 38 s each on one shared H100.", "rev-vdW-DF2 relaxation of a slab in our DFT code, 6 runs (108 to 145 atoms): 119 to 5,476 s each on 16 vCPUs (AMD EPYC, Intel Xeon).", "rev-vdW-DF2 single point on a slab in our DFT code, with a search for lower electronic states, 4 runs (108 to 145 atoms): 91 to 1,107 s each on 16 vCPUs (AMD EPYC, Intel Xeon).", "a search for a fragment's poses with the learned potential PET-MAD (145 atoms): 1,232 s on 16 vCPUs (AMD EPYC).", "r²SCAN+rVV10 single point on a slab in our DFT code, with a search for lower electronic states, 2 runs (108 to 145 atoms): 336 to 2,779 s each on 16 vCPUs (AMD EPYC).", "optB88-vdW single point on a slab in our DFT code, with a search for lower electronic states, 2 runs (108 to 145 atoms): 104 to 1,312 s each on 16 vCPUs (Intel Xeon).", "RPBE single point on a slab in our DFT code, with a search for lower electronic states, 2 runs (108 to 145 atoms): 66 to 2,870 s each on 16 vCPUs (Intel Xeon).", "rev-vdW-DF2 force constants of an adsorbate by finite differences in our DFT code, 7 runs (145 atoms): 2,435 to 9,227 s each on 16 vCPUs (AMD EPYC, Intel Xeon)."]}